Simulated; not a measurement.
{"formula": "Sr2InRuO6", "space_group": "Fm-3m", "property": "altermagnetism and spin splitting", "method": {"name": "r²SCAN", "program": "dft", "known_error": "Its classing of a given order agreed with a second analysis for all 137 antiferromagnets in our tests, so it is as sure as the calculated order and structure."}, "notes": ["These values belong to the calculated collinear order, which may well not be the real one, and another order would have others.", "The remaining notes are on the crystal's structure and ground state.", "r²SCAN can choose the wrong magnetic order, or give one to a crystal that really has none."], "caution": "The crystal's structure or ground state is in some doubt; see the notes after the results.", "structure": {"cell": {"a": 8.074}, "sites": [["Sr", "8c", 0.25, 0.25, 0.25], ["In", "4a", 0, 0, 0], ["Ru", "4b", 0.5, 0.5, 0.5], ["O", "24e", 0.2604, 0, 0]], "relaxed_in": "r²SCAN", "starting_structure": "a calculated one from the Alexandria database"}, "values": {"is_altermagnet": false, "largest_spin_moment_within_a_sphere_μB": 1.57}, "ground_state": {"method": "r²SCAN", "program": "dft", "energy_above_hull_meV_per_atom": 34, "magnetic_order": "antiferromagnetic"}, "notes_on_the_results": {"notes": ["In the calculated order, spins are opposed in 2/3 of the Ru–Ru pairs at 5.71 Å and in none at 8.07 Å. The real crystal's pattern can be another.", "It isn't an altermagnet, since a translation takes one spin's atoms to the other's, which makes the two spins' bands the same at every k-point. None of the orders that were searched is one.", "The remaining notes are on the crystal's structure and ground state.", "The crystal lies 34 meV per atom above another structure of this formula, one from our own calculations in space group P2_1/c.", "Without a U, the gap in r²SCAN of a compound with moments on an open d shell can be several times too narrow.", "The ground state leaves out spin–orbit coupling, which is strong on Ru, and can change or remove the moments, and with them the order and any gap."]}}